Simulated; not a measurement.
{"formula": "RbPbCl3", "space_group": "Pm-3m", "property": "electric field gradients and quadrupole couplings", "method": {"name": "r²SCAN+rVV10", "program": "dft", "known_error": "In our tests on 74 crystals, 83 quadrupole couplings of various elements lay typically 10% from the measured ones, and within 25% four times in five, though small ones can be far off."}, "notes": ["The gradients are for atoms at rest. Vzz is the tensor's principal value of largest size. A coupling is the size of eQVzz/h, for the isotope's tabulated quadrupole moment Q (Stone, IAEA, INDC(NDS)-0833, 2021).", "Spin–orbit coupling is left out, which can move the gradients at and beside Pb. In our tests it moved some heavy elements' by next to nothing, and Bi's in Bi₂Se₃ by over half.", "The remaining notes are on the crystal's structure and ground state.", "Without spin–orbit coupling, the gap in r²SCAN+rVV10 of a halide of Tl or Pb is typically about 10% too narrow.", "With spin–orbit coupling a gap in r²SCAN+rVV10 is usually too narrow, so it needn't be nearer the real one than the gap without."], "caution": "The crystal's structure or ground state is in some doubt; see the notes after the results.", "structure": {"cell": {"a": 5.612}, "sites": [["Rb", "1a", 0, 0, 0], ["Pb", "1b", 0.5, 0.5, 0.5], ["Cl", "3c", 0, 0.5, 0.5]], "relaxed_in": "r²SCAN+rVV10", "starting_structure": "a calculated one from the Materials Cloud three-dimensional crystals database, as copied in the data set Massive Atomic Diversity"}, "values": {"sites": {"Rb": {"Vzz_1e21_V_per_m2": 0.0}, "Pb": {"Vzz_1e21_V_per_m2": 0.0}, "Cl": {"Vzz_1e21_V_per_m2": 7.37, "asymmetry": 0.0, "Vzz_axis": "along ⟨100⟩ (towards a neighbouring Pb)", "isotope": "35Cl", "quadrupole_coupling_size_MHz": 14.6, "highest_NQR_line_MHz": 7.28}}}, "ground_state": {"method": "r²SCAN+rVV10", "program": "dft", "energy_above_hull_meV_per_atom": 91, "magnetic_order": "none"}, "notes_on_the_results": {"notes": ["Among the atoms of Cl, Vzz lies along 3 different directions.", "By Löwdin's projections, Cl's p orbital along the axis of Vzz holds 1.71 electrons, and the two across it 1.93 each on average. These counts move charge from anions to cations, so they compare only between sites with like neighbours, and to about 0.03 electron. In our tests such counts followed large changes of a gradient, but not always those of about 10%.", "The remaining notes are on the crystal's structure and ground state.", "Another structure of this formula, one built by analogy with a form of RbPbI₃, in space group Pnma, lies 72 meV per atom below the crystal."]}, "run_times": {"this_property": ["r²SCAN+rVV10 single point with electric field gradients (5 atoms, 256 k-points): 6 s on 4 vCPUs (AMD EPYC).", "r²SCAN+rVV10 single point (5 atoms, 256 k-points): 9 s on 4 vCPUs (AMD EPYC).", "Together these used 60 vCPU-seconds."]}}